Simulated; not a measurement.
{"formula": "TiW2Ru5B2", "space_group": "P4/mbm", "property": "plasma frequency and Fermi velocity", "method": {"name": "r²SCAN", "program": "The DFT code and BoltzTraP2 26.3.1", "known_error": "In our tests on 28 metals, its plasma frequencies missed the measured ones by 13% in the median and were mostly too high, most of all in the magnets Fe and FeSn, at 1.7 and 2.6 times the measured."}, "notes": ["BoltzTraP2 interpolated the bands from 567 irreducible k-points. The sums over the Fermi surface are at 300 K, without spin–orbit coupling. The plasma frequency is Drude's, unscreened. All electrons are taken to have one mean free path λ, which isn't calculated. Correlations that make electrons heavier are left out."], "caution": "Some of these results are doubtful; see the notes after them.", "values": {"plasma_frequency_eV": 3.02, "rms_fermi_velocity_1e5_m_per_s": 3.67, "resistivity_times_mean_free_path_1e-16_ohm_m2": 23.4, "lowest_plasma_frequency_eV": 1.41, "highest_plasma_frequency_eV": 4.84, "resistivity_times_mean_free_path_along_best_axis_1e-16_ohm_m2": 10.0, "resistivity_times_mean_free_path_along_worst_axis_1e-16_ohm_m2": 70.6}, "structure": {"cell": {"a": 9.294, "c": 2.91}, "sites": [["Ti", "2a", 0, 0, 0], ["W", "4g", 0.178, 0.678, 0], ["Ru", "2c", 0, 0.5, 0.5], ["Ru", "8j", 0.0699, 0.2158, 0.5], ["B", "4g", 0.3761, 0.8761, 0]], "relaxed_in": "r²SCAN", "starting_structure": "a calculated one from the Alexandria database"}, "ground_state": {"method": "r²SCAN", "program": "dft", "energy_above_hull_meV_per_atom": 8, "magnetic_order": "none"}, "notes_on_the_results": {"notes": ["The plasma frequency is 1.41 eV in the ab plane and 4.84 along c, with a root mean square of 3.02. On their own k-mesh, these sums have 0.33 states per eV and atom at the Fermi level.", "The resistivity times λ is 70.6 × 10⁻¹⁶ Ω m² in the ab plane and 10.0 along c, with a harmonic mean of 23.4.", "Its free electrons move almost only along one direction. Such a metal often opens a gap by a Peierls distortion, which needs a larger cell or less symmetry than the relaxation allows."]}, "run_times": {"this_property": ["r²SCAN single point with band energies, 7 runs (20 atoms, 162 k-points): from 11 s (bands at 96 k-points) to 1.9 min (bands at 567 k-points) on 16 vCPUs, summing to 5.1 min.", "BoltzTraP2, band interpolation and Boltzmann transport, 4 runs (20 atoms, 12 bands): from 3 s (45 irreducible k-points) to 6 s (567 irreducible k-points) on 4 vCPUs (Intel Xeon), summing to 16 s.", "Together these used 82 vCPU-minutes."]}}